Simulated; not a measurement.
{"formula": "BaMn2Sn2", "space_group": "I4/mmm", "property": "plasma frequency and Fermi velocity", "method": {"name": "r²SCAN", "program": "The DFT code and BoltzTraP2 26.3.1", "known_error": "In our tests on 28 metals, its plasma frequencies missed the measured ones by 13% in the median and were mostly too high, most of all in the magnets Fe and FeSn, at 1.7 and 2.6 times the measured."}, "notes": ["BoltzTraP2 interpolated the bands from 2616 irreducible k-points. The sums over the Fermi surface are at 300 K, without spin–orbit coupling. The plasma frequency is Drude's, unscreened. All electrons are taken to have one mean free path λ, which isn't calculated. Correlations that make electrons heavier are left out.", "These are the figures of the magnetic order that is given, and can change much with that order.", "The remaining notes are on the crystal's structure and ground state.", "r²SCAN can give a metal moments that are too large, or that the real one lacks, and can choose the wrong order.", "r²SCAN's large moments on Mn made several metals' volumes over 5% too large in our tests."], "caution": "Some of these results are doubtful; see the notes after them.", "structure": {"cell": {"a": 4.752, "c": 11.771}, "sites": [["Ba", "2a", 0, 0, 0], ["Mn", "4d", 0, 0.5, 0.25], ["Sn", "4e", 0, 0, 0.3735]], "relaxed_in": "r²SCAN", "starting_structure": "a calculated one from the Materials Project"}, "values": {"plasma_frequency_eV": 0.75, "rms_fermi_velocity_1e5_m_per_s": 2.18, "resistivity_times_mean_free_path_1e-16_ohm_m2": 202, "lowest_plasma_frequency_eV": 0.65, "highest_plasma_frequency_eV": 0.79, "resistivity_times_mean_free_path_along_best_axis_1e-16_ohm_m2": 181, "resistivity_times_mean_free_path_along_worst_axis_1e-16_ohm_m2": 262}, "ground_state": {"method": "r²SCAN", "program": "dft", "energy_above_hull_meV_per_atom": 0, "magnetic_order": "antiferromagnetic"}, "notes_on_the_results": {"notes": ["The plasma frequency is 0.79 eV in the ab plane and 0.65 along c, with a root mean square of 0.75.", "The resistivity times λ is 181 × 10⁻¹⁶ Ω m² in the ab plane and 262 along c, with a harmonic mean of 202.", "In this method it has few carriers, whose number rests on a slight overlap of the bands, so these figures are only rough."]}, "run_times": {"this_property": ["r²SCAN single point with band energies (5 atoms, 864 k-points, bands at 65 k-points, spin-polarised): 30 s on 4 vCPUs (AMD EPYC).", "r²SCAN single point with band energies, 9 runs (5 atoms, 864 k-points, spin-polarised): from 17 s (bands at 153 k-points) to 38 s (bands at 1,308 k-points) on 16 vCPUs (AMD EPYC), summing to 4.4 min.", "BoltzTraP2, band interpolation and Boltzmann transport, 5 runs (5 atoms, 8 bands): from 3 s (65 irreducible k-points) to 38 s (2,616 irreducible k-points) on 4 vCPUs (AMD EPYC), summing to 55 s.", "Together these used 77 vCPU-minutes."]}}